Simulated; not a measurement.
{"formula": "BiAlF6", "space_group": "R-3", "property": "surface energy and band edges", "of": {"face": "(1 1 -2 0)", "termination": "F, with 2 F at 0.39 Å beneath it as cut"}, "method": {"name": "r²SCAN on a slab", "program": "dft"}, "notes": ["The cut breaks 4.7 Al–F (1.81 Å) and 4.7 Bi–F (2.28 Å) bonds per nm², for the two new faces together.", "The slab is bare and stoichiometric. A learned potential (PET-OMat) chose its cut and starting positions, from which r²SCAN relaxed it.", "The values leave out spin–orbit coupling.", "The remaining notes are on the crystal's structure and ground state.", "Without spin–orbit coupling, the gap in r²SCAN of a compound of Pb, Bi or Po can be far wider than the real one, as it is in PbTe and Bi₂Te₃.", "With spin–orbit coupling a gap in r²SCAN is usually too narrow, so it needn't be nearer the real one than the gap without."], "caution": "Some of these results are doubtful; see the notes after them.", "structure": {"cell": {"a": 5.199, "c": 14.19}, "sites": [["Bi", "3a", 0, 0, 0], ["Al", "3b", 0, 0, 0.5], ["F", "18f", 0.0044, 0.2856, 0.5739]], "relaxed_in": "r²SCAN", "starting_structure": "a calculated one from the Alexandria database", "slab": {"atoms": 32, "thickness_A": 10.4, "surface_cell": {"a": 5.6, "b": 7.64, "gamma": 84.2}}}, "values": {"surface_energy_J_per_m2": null, "ionisation_energy_eV": null, "electron_affinity_eV": null}, "ground_state": {"method": "r²SCAN", "program": "dft", "energy_above_hull_meV_per_atom": 52, "magnetic_order": "none"}, "notes_on_the_results": {"notes": ["More than 3.5 Å below the face, neighbouring atoms move 0.6 Å against each other as the slab relaxes, so it may no longer be a piece of this crystal. So its figures are unreliable, and none is given as a value."], "on_the_method": {"known_error": "None applies, since it gives no value."}}, "run_times": {"this_property": ["The learned potential PET-OMat, first guess at the structure, which DFT may not use (8 atoms): 9 s on 4 vCPUs (Intel Xeon).", "The learned potential PET-OMat, screening and relaxations of candidate slabs, 3 runs (at most 128 atoms): from 1.7 min (1 face) to 15 min (14 faces) on 16 vCPUs, summing to 18 min.", "r²SCAN relaxation in a fixed cell, 6 runs (cell with vacuum): from 12 s (24 atoms, 12 k-points, 6 steps) to 29 s (32 atoms, 9 k-points, 14 steps) on 16 vCPUs (AMD EPYC), summing to 2.0 min.", "r²SCAN single point, 6 runs: from 7 s (8 atoms, 112 k-points) to 21 s (32 atoms, 6 k-points, cell with vacuum) on 4 vCPUs, summing to 72 s.", "r²SCAN single point, 5 runs (cell with vacuum): from 11 s (32 atoms, 12 k-points) to 15 s (48 atoms, 12 k-points) on 16 vCPUs (AMD EPYC), summing to 64 s.", "r²SCAN single point with band energies, 2 runs (cell with vacuum): 23 s (40 atoms, 16 k-points, bands at 38 k-points) and 32 s (48 atoms, 12 k-points, bands at 29 k-points) on 16 vCPUs (AMD EPYC).", "r²SCAN single point with band energies (8 atoms, 4×4×4 k-mesh, bands at 1 k-point): 4 s on 4 vCPUs (Intel Xeon).", "HSE06 single point (8 atoms, 4×4×4 k-mesh): 9 s on 16 vCPUs (AMD EPYC).", "HSE06 single point, 2 runs (cell with vacuum): 23 s (24 atoms, 9 k-points) and 23 s (32 atoms, 6 k-points) on 16 vCPUs (AMD EPYC).", "Together these used 6.3 vCPU-hours.", "These runs were for 4 cuts of its faces together."]}}